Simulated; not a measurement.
{"material": "amorphous SiO₂/largely crystalline HfO₂ with an oxide layer of 50% B and 50% Mg", "family": "dipole layers between amorphous silica and largely crystalline hafnia", "design": {"dopant": "Mg", "codopant": "B", "share": 50}, "added_cations_1e14_per_cm2": {"B": 3.63, "Mg": 3.63}, "method": "Learned potentials made this structure. NEP89 quenched the two films, and PET-MAD relaxed them, and then, with every mass set to 25 u, melted the middle of the stack at 5000 K, held it at 3200 K for 4.5 ps, cooled it to 1400 K in 9 ps and then to 100 K, and relaxed it. r²SCAN at 500 eV (PAW, Γ point, dipole correction) then relaxed it for up to 12 steps, towards 0.12 eV/Å. Atoms tagged 0 stayed where the potentials put them, and those tagged 2 moved as one body. The undoped stacks' and crystalline oxides' values were calculated beforehand in the DFT code, with the same PAW files. A threshold shift is the vacuum step of a blank, which is the same stack with a layer of HfO₂, less this stack's.", "check_against_measurements": "This method missed its check: for six elements, differences between mean shifts were 0.32 V off, where 0.25 was allowed and predicting no change gives 0.44. That supports a large change's direction, and not its size. The other quantities are unchecked.", "limits": "There is no silicon channel, gate metal or fixed charge, and the layer was put at the interface by hand. The potentials have no explicit long-range electrostatics. PET-MAD's energies favour large dipoles more than r²SCAN's do, so it probably exaggerates differences between layers. The slab's free faces can set its gap. The melt's height is fixed by an assumed volume for each oxide, which the added thickness mostly repeats.", "note": "This is one small glass. Its step scatters from glass to glass by 0.6 to 1.2 V, depending on the layer, so only the mean of many is a prediction. A state's shares are as the DFT code divides it among the atoms, and another division would give other shares.", "zero_of_the_shifts": "The blank only adds HfO₂ to HfO₂, which should shift nothing, yet its vacuum step lies 0.26 ± 0.05 V from that of the stack with no layer, for an unknown cause. So the zero of these shifts is unsure by about that much, and those from the blank were mostly more negative than the measured ones. This layer's mean shift is negative from the blank and positive from the stack with no layer, so the calculation doesn't show which way it moves a threshold.", "threshold_shift_of_all_cells_V": {"mean": -0.23, "standard_error": 0.079, "cells": 127, "mean_from_the_stack_with_no_layer": 0.039}, "r2SCAN": {"vacuum_step_hafnia_less_silica_eV": -0.616, "slab_gap_eV": 4.273, "highest_filled_state_shares": {"Si": 0.0, "O": 0.95, "Hf": 0.04, "B": 0.0, "Mg": 0.0}, "lowest_empty_state_shares": {"Si": 0.09, "O": 0.52, "Hf": 0.34, "B": 0.01, "Mg": 0.04}, "threshold_shift_V": -1.179, "largest_force_left_eV_per_angstrom": 0.119, "dopants": {"B": {"effective_coordination_number": 2.96, "oxygen_bond_angstrom": 1.374, "share_of_its_oxygens_on_Si": 0.18, "share_of_its_oxygens_on_Hf": 0.82}, "Mg": {"effective_coordination_number": 3.88, "oxygen_bond_angstrom": 2.041, "share_of_its_oxygens_on_Si": 0.4, "share_of_its_oxygens_on_Hf": 0.67}}, "Si_O_Si_bridges": 43, "oxygens_on_one_Si": 10, "O_O_bonds": 0}, "structure_from_the_learned_potentials": {"cell_angstrom": [10.5, 10.5, 28.0], "elements": "Si O O Si O O Si O O O O O O O O O O O Si Si O Si O O O O Si Si O O Si O O Si Si O Si O Si Si O O O O Si Si O O O O O O O Si Si O O O Si Si Si O O Si O O O Si O O O Si O O O O Hf O O O O Hf O O O O Hf O O O O O O Hf O Hf O O Hf O O O O Hf Hf Hf Hf Hf O Hf Hf Hf Hf O Hf Hf Hf O Hf O O O O Hf O Hf O O O O O O O O O O Hf O O Hf O Hf O O O O O B B O O O Mg O B B O O Mg Mg O Mg", "tags": "001001101000110110010000100110111011001001111000011011011100100101110101111211211112112222121222212212221121211121221122111221112212122211222112111111111111111111", "positions_angstrom": [[9.808, 4.388, 5.959], [6.827, 3.411, 7.752], [8.248, 7.26, 9.749], [0.954, 9.727, 6.406], [6.502, 7.398, 5.41], [4.843, 6.383, 9.766], [2.963, 4.482, 9.112], [2.878, 5.903, 8.314], [8.65, 8.995, 11.73], [0.759, 0.532, 5.42], [5.803, 4.938, 5.962], [9.678, 7.114, 7.414], [7.441, 7.822, 13.863], [1.812, 1.776, 11.367], [9.866, 4.404, 7.573], [3.505, 8.458, 9.372], [4.342, 1.171, 11.534], [4.779, 7.23, 7.247], [6.358, 0.833, 6.394], [8.56, 10.499, 11.109], [8.28, 4.0, 5.564], [10.03, 7.358, 5.851], [0.396, 3.266, 5.466], [7.738, 0.859, 7.293], [6.884, 4.737, 9.974], [0.888, 8.255, 5.725], [6.811, 3.658, 6.156], [8.536, 7.673, 12.686], [2.562, 9.783, 11.258], [4.859, 0.7, 7.11], [10.35, 4.027, 9.077], [5.255, 5.616, 12.245], [5.982, 2.798, 12.622], [3.263, 0.778, 7.544], [5.95, 3.654, 9.081], [3.236, 4.574, 10.756], [3.914, 7.117, 8.59], [10.159, 9.804, 7.428], [5.899, 1.704, 11.449], [6.037, 6.415, 6.605], [4.265, 3.652, 8.571], [0.298, 3.291, 12.548], [6.02, 2.326, 9.966], [1.472, 3.916, 8.989], [4.133, 5.888, 11.152], [0.844, 1.93, 6.271], [7.196, 6.24, 7.764], [6.655, 10.052, 5.413], [10.175, 5.834, 5.284], [4.953, 8.658, 11.834], [9.563, 5.098, 10.02], [2.39, 1.992, 6.834], [9.799, 7.035, 15.534], [2.983, 0.758, 10.76], [7.415, 8.677, 5.807], [0.796, 5.547, 14.351], [10.075, 2.667, 9.968], [3.116, 0.932, 9.162], [9.21, 0.554, 7.94], [8.287, 7.394, 8.182], [9.273, 0.781, 15.634], [6.299, 2.237, 5.549], [8.869, 8.301, 5.163], [3.577, 8.519, 11.065], [10.222, 1.77, 7.47], [9.772, 0.871, 11.79], [7.098, 0.604, 11.514], [8.111, 5.747, 10.398], [7.6, 8.695, 7.45], [8.876, 0.148, 9.498], [2.43, 9.941, 7.074], [0.156, 2.148, 11.385], [4.37, 3.301, 18.139], [4.94, 6.21, 14.625], [0.774, 6.24, 17.296], [6.163, 9.099, 22.826], [7.491, 3.569, 16.524], [2.413, 5.281, 19.214], [2.664, 9.102, 22.828], [7.032, 3.007, 18.34], [9.683, 0.069, 19.143], [2.943, 9.365, 16.387], [9.411, 1.848, 14.421], [4.409, 6.696, 20.823], [3.578, 3.972, 14.1], [5.594, 3.39, 15.692], [4.408, 2.699, 22.4], [9.661, 6.66, 22.785], [0.911, 9.421, 21.014], [2.661, 3.847, 22.837], [7.652, 5.436, 16.957], [6.159, 1.406, 22.77], [1.796, 2.762, 17.663], [2.662, 0.036, 21.294], [0.903, 1.451, 20.815], [6.163, 0.037, 21.298], [4.407, 1.446, 20.814], [4.465, 7.189, 17.713], [9.662, 0.041, 21.3], [9.663, 9.104, 22.832], [9.539, 5.321, 19.183], [4.412, 9.419, 21.009], [7.912, 1.45, 20.818], [4.413, 7.953, 22.404], [0.896, 1.019, 18.523], [8.095, 1.418, 18.76], [0.909, 2.699, 22.405], [3.488, 2.97, 16.221], [6.156, 3.847, 22.827], [0.438, 4.25, 18.082], [7.842, 6.45, 18.602], [9.782, 3.761, 14.358], [7.914, 7.953, 22.405], [1.616, 9.254, 17.853], [6.159, 5.287, 21.304], [2.66, 5.288, 21.31], [4.225, 5.374, 18.491], [9.941, 2.561, 18.722], [0.912, 7.955, 22.41], [9.659, 1.408, 22.775], [6.136, 5.516, 19.226], [2.763, 0.567, 19.231], [2.065, 0.014, 14.998], [9.661, 5.29, 21.311], [7.914, 6.699, 20.822], [3.003, 5.959, 14.951], [6.782, 7.901, 17.422], [6.247, 0.417, 19.101], [7.912, 4.173, 21.017], [7.915, 9.422, 21.012], [2.553, 7.793, 15.281], [2.662, 6.66, 22.781], [8.918, 9.808, 15.33], [2.657, 1.405, 22.765], [0.91, 4.174, 21.022], [6.164, 6.657, 22.775], [5.723, 4.329, 13.853], [9.814, 3.925, 16.341], [4.407, 4.17, 21.012], [7.909, 2.701, 22.404], [9.659, 3.85, 22.837], [4.531, 1.402, 18.696], [4.955, 9.094, 16.471], [0.907, 6.702, 20.827], [10.036, 7.268, 13.225], [3.016, 7.03, 11.573], [3.844, 1.048, 16.807], [10.2, 6.935, 16.866], [1.391, 1.092, 15.379], [0.33, 0.936, 16.343], [7.834, 4.22, 14.368], [3.217, 4.982, 16.622], [8.016, 8.228, 15.786], [1.762, 2.352, 14.942], [10.449, 6.645, 14.358], [5.418, 8.054, 17.213], [9.45, 7.642, 17.768], [8.221, 1.481, 16.677], [5.616, 7.489, 13.227], [2.279, 2.949, 13.049], [8.057, 6.252, 11.94], [0.89, 7.667, 18.903]]}, "structure_after_r2SCAN": {"cell_angstrom": [10.5, 10.5, 28.0], "elements": "Si O O Si O O Si O O O O O O O O O O O Si Si O Si O O O O Si Si O O Si O O Si Si O Si O Si Si O O O O Si Si O O O O O O O Si Si O O O Si Si Si O O Si O O O Si O O O Si O O O O Hf O O O O Hf O O O O Hf O O O O O O Hf O Hf O O Hf O O O O Hf Hf Hf Hf Hf O Hf Hf Hf Hf O Hf Hf Hf O Hf O O O O Hf O Hf O O O O O O O O O O Hf O O Hf O Hf O O O O O B B O O O Mg O B B O O Mg Mg O Mg", "tags": "001001101000110110010000100110111011001001111000011011011100100101110101111211211112112222121222212212221121211121221122111221112212122211222112111111111111111111", "positions_angstrom": [[9.808, 4.388, 5.959], [6.827, 3.411, 7.752], [8.236, 7.26, 9.743], [0.954, 9.727, 6.406], [6.502, 7.398, 5.41], [4.85, 6.405, 9.75], [2.966, 4.485, 9.114], [2.878, 5.903, 8.314], [8.611, 9.037, 11.646], [0.759, 0.532, 5.42], [5.803, 4.938, 5.962], [9.678, 7.114, 7.414], [7.457, 7.907, 13.799], [1.797, 1.822, 11.327], [9.866, 4.404, 7.573], [3.48, 8.462, 9.346], [4.33, 1.18, 11.529], [4.779, 7.23, 7.247], [6.358, 0.833, 6.394], [8.544, 10.556, 11.097], [8.28, 4.0, 5.564], [10.03, 7.358, 5.851], [0.396, 3.266, 5.466], [7.738, 0.859, 7.293], [6.877, 4.74, 9.978], [0.888, 8.255, 5.725], [6.811, 3.658, 6.156], [8.535, 7.734, 12.618], [2.523, 9.81, 11.228], [4.859, 0.7, 7.11], [10.348, 4.04, 9.075], [5.288, 5.708, 12.193], [5.934, 2.863, 12.593], [3.263, 0.778, 7.544], [5.953, 3.654, 9.082], [3.246, 4.607, 10.758], [3.914, 7.117, 8.59], [10.159, 9.804, 7.428], [5.876, 1.739, 11.454], [6.037, 6.415, 6.605], [4.265, 3.652, 8.571], [0.263, 3.387, 12.444], [6.008, 2.324, 9.955], [1.472, 3.923, 9.002], [4.138, 5.937, 11.139], [0.844, 1.93, 6.271], [7.196, 6.24, 7.764], [6.655, 10.052, 5.413], [10.175, 5.834, 5.284], [4.935, 8.72, 11.77], [9.558, 5.107, 10.014], [2.39, 1.992, 6.834], [9.789, 7.201, 15.362], [2.968, 0.788, 10.758], [7.415, 8.677, 5.807], [0.788, 5.669, 14.224], [10.05, 2.667, 9.927], [3.12, 0.945, 9.156], [9.21, 0.554, 7.94], [8.287, 7.394, 8.182], [9.153, 0.969, 15.518], [6.299, 2.237, 5.549], [8.869, 8.301, 5.163], [3.55, 8.56, 11.03], [10.222, 1.77, 7.47], [9.773, 0.903, 11.772], [7.096, 0.664, 11.532], [8.107, 5.751, 10.399], [7.6, 8.695, 7.45], [8.859, 0.178, 9.489], [2.43, 9.941, 7.074], [0.142, 2.184, 11.354], [4.26, 3.488, 18.02], [4.913, 6.354, 14.543], [0.674, 6.441, 17.19], [6.007, 9.352, 22.685], [7.44, 3.818, 16.432], [2.266, 5.485, 19.068], [2.509, 9.354, 22.687], [7.001, 3.297, 18.243], [9.535, 0.306, 18.995], [2.81, 9.543, 16.188], [9.332, 2.016, 14.296], [4.254, 6.949, 20.683], [3.522, 4.129, 13.997], [5.532, 3.574, 15.628], [4.252, 2.951, 22.259], [9.505, 6.913, 22.644], [0.756, 9.673, 20.874], [2.506, 4.099, 22.697], [7.555, 5.71, 16.79], [6.003, 1.658, 22.63], [1.687, 2.986, 17.54], [2.506, 0.288, 21.154], [0.748, 1.703, 20.674], [6.008, 0.289, 21.157], [4.252, 1.698, 20.673], [4.337, 7.386, 17.54], [9.507, 0.293, 21.16], [9.507, 9.356, 22.692], [9.404, 5.578, 19.04], [4.257, 9.671, 20.868], [7.756, 1.702, 20.678], [4.257, 8.205, 22.264], [0.744, 1.268, 18.387], [7.948, 1.641, 18.629], [0.753, 2.951, 22.264], [3.384, 3.162, 16.101], [6.0, 4.1, 22.687], [0.357, 4.485, 18.02], [7.694, 6.688, 18.462], [9.746, 3.916, 14.268], [7.758, 8.205, 22.264], [1.531, 9.393, 17.667], [6.004, 5.539, 21.163], [2.504, 5.54, 21.169], [4.092, 5.577, 18.349], [9.828, 2.804, 18.609], [0.756, 8.207, 22.269], [9.504, 1.66, 22.634], [5.998, 5.756, 19.076], [2.588, 0.764, 19.096], [1.908, 0.218, 14.822], [9.506, 5.543, 21.17], [7.759, 6.951, 20.682], [2.974, 6.139, 14.801], [6.644, 8.139, 17.306], [6.092, 0.67, 18.953], [7.756, 4.425, 20.877], [7.76, 9.674, 20.872], [2.447, 7.968, 15.062], [2.506, 6.912, 22.64], [8.784, 9.998, 15.218], [2.502, 1.658, 22.625], [0.755, 4.426, 20.882], [6.009, 6.909, 22.634], [5.708, 4.436, 13.791], [9.728, 4.136, 16.233], [4.251, 4.422, 20.872], [7.754, 2.953, 22.264], [9.503, 4.102, 22.696], [4.351, 1.589, 18.564], [4.828, 9.272, 16.256], [0.752, 6.954, 20.686], [10.074, 7.397, 13.075], [3.011, 7.067, 11.561], [3.681, 1.235, 16.662], [10.119, 7.125, 16.707], [1.258, 1.297, 15.241], [0.211, 1.135, 16.224], [7.788, 4.364, 14.262], [3.123, 5.178, 16.488], [7.99, 8.372, 15.729], [1.632, 2.566, 14.829], [10.468, 6.786, 14.22], [5.286, 8.259, 17.039], [9.315, 7.85, 17.548], [8.114, 1.699, 16.552], [5.627, 7.626, 13.198], [2.224, 3.135, 12.942], [8.069, 6.277, 11.931], [0.791, 7.865, 18.743]]}, "run_times": ["melt and quench of 2 cells with the learned potential PET-MAD, 64 runs (162 atoms): 2,674 to 4,575 s each on 4 vCPUs (AMD EPYC, Intel Xeon).", "r²SCAN relaxation, 128 runs (162 atoms): 99 to 1,332 s each on 16 vCPUs (AMD EPYC, Intel Xeon).", "HSE06 single point, 4 runs (162 atoms): 365 to 832 s each on 16 vCPUs (AMD EPYC, Intel Xeon)."]}